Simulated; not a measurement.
{"formula": "C14H26Mo2N3NaO17", "space_group": "P1", "property": "band gap", "method": {"name": "HSE06, without phonons or spin–orbit coupling", "program": "dft", "known_error": "In our tests on 25 oxides of early transition metals to which it gave 2 to 4 eV, HSE06 missed the measured gap, mostly an edge of absorption, by 0.4 eV on average, and was usually too wide."}, "notes": ["Coordinates of k are in the reciprocal axes of the conventional cell.", "The remaining notes are on the crystal's structure and ground state.", "A U works against bonds between atoms of Mo or W, and favours moments in their place. There are such bonds in this crystal, whose energy above the hull may therefore be much too high, unless the competing phases have them too.", "r²SCAN+U+rVV10 can choose the wrong magnetic order, or give one to a crystal that really has none."], "values": {"band_gap_eV": 3.68, "gap_type": "indirect", "valence_top_at": "zone-boundary point k = (0, 0.5, 0.5)", "conduction_bottom_at": "Γ", "least_direct_gap_eV": 3.69, "least_direct_gap_at": "zone-boundary point k = (0, 0.5, 0)"}, "structure": {"cell": {"a": 7.416, "b": 7.636, "c": 10.782, "alpha": 71.83, "beta": 75.94, "gamma": 83.44}, "sites": [["Na", "1a", -0.0007, -0.0076, -0.0061], ["Mo", "1a", 0.7781, 0.5606, 0.2988], ["Mo", "1a", 0.8659, 0.6212, 0.4974], ["C", "1a", 0.3604, 0.5538, 0.2917], ["C", "1a", 0.3701, 0.9873, 0.1167], ["C", "1a", 0.4186, 0.3523, 0.3298], ["C", "1a", 0.4736, 0.283, 0.5516], ["C", "1a", 0.4871, 0.8615, 0.2073], ["C", "1a", 0.4959, 0.5402, 0.715], ["C", "1a", 0.5552, 0.6432, 0.0681], ["C", "1a", 0.5665, 0.7237, 0.7057], ["C", "1a", 0.5909, 0.2527, 0.6544], ["C", "1a", 0.6733, 0.1456, 0.3872], ["C", "1a", 0.713, 0.7557, 0.9712], ["C", "1a", 0.7517, 0.3472, 0.789], ["C", "1a", 0.7969, 0.1899, 0.2476], ["C", "1a", 0.9602, 0.3618, 0.7468], ["O", "1a", 0.021, 0.7917, 0.423], ["O", "1a", 0.0271, 0.4707, 0.6311], ["O", "1a", 0.0573, 0.2754, 0.8266], ["O", "1a", 0.0783, 0.0647, 0.5397], ["O", "1a", 0.1014, 0.8749, 0.7959], ["O", "1a", 0.1678, 0.4037, 0.0008], ["O", "1a", 0.2692, 0.9383, 0.0612], ["O", "1a", 0.3886, 0.16, 0.1095], ["O", "1a", 0.4683, 0.8281, 0.7641], ["O", "1a", 0.6423, 0.68, 0.4285], ["O", "1a", 0.7203, 0.9208, 0.9542], ["O", "1a", 0.7314, 0.7614, 0.6345], ["O", "1a", 0.8378, 0.6588, 0.9083], ["O", "1a", 0.8459, 0.0746, 0.1877], ["O", "1a", 0.846, 0.3601, 0.1977], ["O", "1a", 0.9113, 0.7071, 0.1647], ["O", "1a", 0.927, 0.4143, 0.4236], ["N", "1a", 0.5208, 0.6666, 0.2048], ["N", "1a", 0.5677, 0.3142, 0.4075], ["N", "1a", 0.6538, 0.4174, 0.6771], ["H", "1a", 0.0228, 0.1843, 0.4978], ["H", "1a", 0.0506, 0.404, 0.0667], ["H", "1a", 0.0554, 0.9781, 0.4959], ["H", "1a", 0.0898, 0.9534, 0.7064], ["H", "1a", 0.1311, 0.3713, 0.9296], ["H", "1a", 0.2348, 0.8397, 0.7901], ["H", "1a", 0.2453, 0.5796, 0.2402], ["H", "1a", 0.2945, 0.2496, 0.0619], ["H", "1a", 0.2993, 0.269, 0.3889], ["H", "1a", 0.3135, 0.6008, 0.3803], ["H", "1a", 0.3698, 0.3949, 0.5572], ["H", "1a", 0.3949, 0.1577, 0.5817], ["H", "1a", 0.4027, 0.5691, 0.6461], ["H", "1a", 0.4148, 0.4794, 0.816], ["H", "1a", 0.4166, 0.8579, 0.3095], ["H", "1a", 0.4298, 0.6867, 0.0282], ["H", "1a", 0.4708, 0.3058, 0.2414], ["H", "1a", 0.5045, 0.1744, 0.7494], ["H", "1a", 0.5806, 0.0353, 0.4025], ["H", "1a", 0.5885, 0.4982, 0.0769], ["H", "1a", 0.6188, 0.9257, 0.1867], ["H", "1a", 0.7142, 0.1638, 0.6354], ["H", "1a", 0.7086, 0.4301, 0.8583], ["H", "1a", 0.7172, 0.2053, 0.8457], ["H", "1a", 0.7617, 0.0935, 0.4594], ["H", "1a", 0.9484, 0.7407, 0.8531]], "relaxed_in": "r²SCAN+U+rVV10 (U = 2.7 eV on Mo)", "starting_structure": "a measured one from the Crystallography Open Database"}, "ground_state": {"method": "r²SCAN+U+rVV10", "program": "dft", "energy_above_hull_meV_per_atom": 161, "band_gap_eV": 3.13, "magnetic_order": "ferrimagnetic"}, "notes_on_the_results": {"notes": ["HSE06 loses the moments that r²SCAN+U+rVV10 has, so its result is for a state without any."]}, "run_times": {"this_property": ["HSE06 single point with band energies (63 atoms, 12 k-points, bands at 6 k-points, spin-polarised): 1.7 min on 16 vCPUs (AMD EPYC)."]}}